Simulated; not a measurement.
{"formula": "CaCu2In", "space_group": "Pmma", "property": "optical response and colour of a metal", "method": {"name": "r²SCAN", "program": "dft", "known_error": "In our tests on 21 metals, its reflectance near 633 nm missed the measured one by 4 percentage points in the median, but by 19 to 28 in copper, TiN and AuAl₂, and in an earlier test by 38 in VN."}, "notes": ["The spectrum is that of independent particles, without local fields or spin–orbit coupling. The free electrons' damping isn't calculated, but taken as 0.1 eV. The transitions between bands are smeared by 0.1 eV, and their lifetimes, which would smooth peaks and dips, are left out.", "A reflectance is a flat surface's at normal incidence, and the colour is that of its mirror reflection in daylight. They and ε are means over polarisations. The film is free-standing and has that mean ε, and the sunlight is AM1.5G. The sphere is far smaller than the wavelength, and a value for a range is a mean over photon energy.", "r²SCAN puts the filled d bands of Cu too high, so any transitions from them begin too low, in a true metal by some tenths of an eV.", "The lowest plasmon is taken as the first energy at which ε₁ rises through zero with an ε₂ under 2, or under 5 if that zero is sharp. The strongest peak of energy loss can lie far higher. Over 8 eV ε₁ often grazes zero, so the plasmon can be many eV wide, and another zero could have counted. Its energy hasn't been tested against measurement."], "values": {"unscreened_plasma_energy_of_free_electrons_eV": 5.41, "least_unscreened_plasma_energy_over_polarisations_eV": 4.82, "polarisation_of_plasmon_and_onset": "along b", "lowest_plasmon_eV": 11.07, "interband_onset_eV": null, "reflectance_percent": {"450 nm": 55, "550 nm": 65, "633 nm": 67, "650 nm": 66}, "permittivity_at_633_nm": {"ε1": -9.9, "ε2": 14}, "interband_ε2": {"0.5 eV": 66, "0.75 eV": 53, "1 eV": 41, "1.25 eV": 21, "1.5 eV": 14, "2 eV": 13, "3 eV": 7.9, "5 eV": 4.7}, "plasmonic_quality_−ε1/ε2_at_633_nm": 0.73, "colour_CIELAB": {"L*": 84, "a*": 0, "b*": 8, "C*": 8}, "sunlight_absorbed_by_an_opaque_piece_percent": 29, "daylight_through_a_10_nm_film_percent": 35, "width_of_hyperbolic_range_eV": 0.0, "absorption_of_a_small_sphere_in_water_um2_per_um3": {"400 to 700 nm": 25, "700 to 1350 nm": 4.2}, "mean_interband_ε2_from_800_to_2500_nm": 36}, "structure": {"cell": {"a": 5.183, "b": 4.058, "c": 7.27}, "sites": [["Ca", "2e", 0.25, 0, 0.2975], ["Cu", "2b", 0, 0.5, 0], ["Cu", "2e", 0.25, 0, 0.903], ["In", "2f", 0.25, 0.5, 0.6543]], "relaxed_in": "r²SCAN", "starting_structure": "a calculated one from the Alexandria database"}, "ground_state": {"method": "r²SCAN", "program": "dft", "energy_above_hull_meV_per_atom": 28, "magnetic_order": "none"}, "notes_on_the_results": {"notes": ["The free electrons' plasma energy is 5.41 eV (4.8 along a, 6.4 along b and 4.9 along c). The plasmon is given for light polarised along b, where the crystal conducts best. With the transitions between bands, the lowest plasmon lies at 11.07 eV, where that polarisation's ε₁ rises through zero and ε₂, with the free electrons' part, is 0.84.", "For light polarised along b, the ε₂ of the transitions between bands is already over 1 at 0.3 eV, the lowest energy that is looked at, so no onset is given. A clear window, in which it stays under 1 just above the plasmon, is looked for only where the plasmon lies under 5 eV.", "At 633 nm, by axis, ε is −4.1 + 17i along a, −13 + 9.6i along b and −12 + 14i along c. Depending on the polarisation, it reflects 56% along a, 75% along b and 69% along c, a contrast of 19 points.", "The absorption of a small sphere of it in water has no strong, clear peak between 0.5 and 5 eV, but rises to 102 μm² per μm³ by 5 eV. The sphere's plasmon needs ε₁ near −3.5 and a small ε₂."]}, "run_times": {"this_property": ["r²SCAN single point with independent-particle optics (8 atoms, 378 k-points, 189-point k-mesh for the optics, 118 bands, k·p interpolation between the k-points): 76 s on 4 vCPUs (AMD EPYC)."]}}